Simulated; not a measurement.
{"formula": "FeCu", "space_group": "Cmme", "property": "Bader charges", "method": {"name": "r²SCAN, with Bader's analysis of the density", "program": "our DFT code", "known_error": "In our tests on over 100 crystals, our DFT code's and VASP's mean charges of an element differed by 0.01 e in the median, and by about 0.3 e at most, in perchlorates, where our DFT code's match a calculation with all the electrons."}, "notes": ["A Bader charge is not an oxidation state: in a salt it's usually smaller, and in an alloy it also counts how the atoms share the space.", "Our own script averages the atoms' charges, and gives any maximum of the density on a bond between two like atoms of a non-metal or metalloid to those atoms.", "Electrons between the atoms, as in an electride, count as an atom's unless the density has a maximum there.", "The remaining notes are on the crystal's structure and ground state.", "r²SCAN puts the magnetic metals Cr, Fe and Co too low in energy beside many of their compounds, so one that has been made can seem unstable, most of all where that element is among its competing phases.", "r²SCAN can give a metal moments that are too large, or that the real one lacks, and can choose the wrong order."], "structure": {"cell": {"a": 3.242, "b": 3.749, "c": 7.723}, "sites": [["Fe", "4g", 0, 0.25, 0.1257], ["Cu", "4g", 0, 0.25, 0.6225]], "relaxed_in": "r²SCAN", "starting_structure": "a calculated one from the Alexandria database"}, "values": {"mean_charges_e": {"Fe": 0.13, "Cu": -0.13}, "mean_basin_volumes_Å3": {"Fe": 11.6, "Cu": 11.8}}, "ground_state": {"method": "r²SCAN", "program": "our DFT code", "energy_above_hull_meV_per_atom": 65, "magnetic_order": "antiferromagnetic"}, "run_times": {"this_property": ["Our DFT code, r²SCAN single point with Bader charges (8 atoms, 2,304 k-points, spin-polarised): 45 s on 16 vCPUs (AMD EPYC)."]}}